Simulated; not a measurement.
{"formula": "ScFe2Si2", "space_group": "I4/mmm", "property": "plasma frequency and Fermi velocity", "method": {"name": "r²SCAN", "program": "The DFT code and BoltzTraP2 26.3.1", "known_error": "In our tests on 28 metals, its plasma frequencies missed the measured ones by 13% in the median and were mostly too high, most of all in the magnets Fe and FeSn, at 1.7 and 2.6 times the measured."}, "notes": ["BoltzTraP2 interpolated the bands from 625 irreducible k-points. The sums over the Fermi surface are at 300 K, without spin–orbit coupling. The plasma frequency is Drude's, unscreened. All electrons are taken to have one mean free path λ, which isn't calculated. Correlations that make electrons heavier are left out.", "These are the figures of the magnetic order that is given, and can change much with that order.", "The remaining notes are on the crystal's structure and ground state.", "r²SCAN puts the magnetic metals Cr, Fe and Co too low in energy beside many of their compounds, so one that has been made can seem unstable, most of all where that element is among its competing phases.", "r²SCAN can give a metal moments that are too large, or that the real one lacks, and can choose the wrong order."], "structure": {"cell": {"a": 3.705, "c": 10.472}, "sites": [["Sc", "2a", 0, 0, 0], ["Fe", "4d", 0, 0.5, 0.25], ["Si", "4e", 0, 0, 0.3903]], "relaxed_in": "r²SCAN", "starting_structure": "a calculated one from the Alexandria database"}, "values": {"plasma_frequency_eV": 4.24, "rms_fermi_velocity_1e5_m_per_s": 5.41, "resistivity_times_mean_free_path_1e-16_ohm_m2": 16.3, "lowest_plasma_frequency_eV": 3.7, "highest_plasma_frequency_eV": 5.15, "resistivity_times_mean_free_path_along_best_axis_1e-16_ohm_m2": 12.9, "resistivity_times_mean_free_path_along_worst_axis_1e-16_ohm_m2": 18.7, "spin_polarisation_of_current_percent": 65}, "ground_state": {"method": "r²SCAN", "program": "dft", "energy_above_hull_meV_per_atom": 30, "magnetic_order": "ferromagnetic"}, "notes_on_the_results": {"notes": ["The plasma frequency is 3.70 eV in the ab plane and 5.15 along c, with a root mean square of 4.24.", "The resistivity times λ is 18.7 × 10⁻¹⁶ Ω m² in the ab plane and 12.9 along c, with a harmonic mean of 16.3.", "The mean plasma frequency is 3.85 eV for the majority spin and 1.76 eV for the minority spin, which add in squares. In these sums the two spins have 0.18 and 0.16 states per eV and atom, with root-mean-square velocities of 6.73 and 3.30 × 10⁵ m/s. With one relaxation time, the current's spin polarisation is 65%, in favour of the majority spin.", "The remaining notes are on the crystal's structure and ground state.", "The crystal lies 30 meV per atom above another structure of this formula, a measured one (COD 8104171) in space group Pbcm."]}, "run_times": {"this_property": ["r²SCAN single point with band energies (5 atoms, 1,200 k-points, bands at 100 k-points, spin-polarised): 26 s on 4 vCPUs (Intel Xeon).", "r²SCAN single point with band energies, 4 runs (5 atoms, 1,200 k-points, spin-polarised): from 8 s (bands at 625 k-points) to 18 s (bands at 320 k-points) on 16 vCPUs, summing to 52 s.", "BoltzTraP2, band interpolation and Boltzmann transport, 3 runs (5 atoms): from 8 s (6 bands, 100 irreducible k-points) to 11 s (7 bands, 625 irreducible k-points) on 4 vCPUs (AMD EPYC), summing to 29 s.", "Together these used 18 vCPU-minutes."]}}